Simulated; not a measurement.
{"formula": "RuC4O4F6", "space_group": "P-1", "property": "electric field gradients and quadrupole couplings", "method": {"name": "r²SCAN+rVV10", "program": "dft", "known_error": "In our tests on 74 crystals, none a known magnet or with a U, 83 quadrupole couplings lay typically 10% from the measured ones, but small ones can be far off, and in four salts with nearly degenerate d orbitals Fe's Mössbauer splittings were mostly 1.6 to 3 times too large."}, "notes": ["The gradients are for atoms at rest. Vzz is the tensor's principal value of largest size. A coupling is the size of eQVzz/h, for the isotope's tabulated quadrupole moment Q (Stone, IAEA, INDC(NDS)-0833, 2021). A site's number counts its element's sites in the structure's order.", "The gradients are those of the magnetic state, whose order, uneven filling of the orbitals or slight distortion can give a site a gradient or an asymmetry that the structure's symmetry forbids. Where it makes a site's atoms differ, the largest is given. An NQR line leaves out the hyperfine field of that order, which would split it.", "The remaining notes are on the crystal's structure and ground state.", "Without a U, the gap in r²SCAN+rVV10 of a compound with moments on an open d shell can be several times too narrow.", "r²SCAN+rVV10 can choose the wrong magnetic order, or give one to a crystal that really has none."], "caution": "Some of these results are doubtful; see the notes after them.", "values": {"sites": {"Ru": {"Vzz_1e21_V_per_m2": 15.5, "asymmetry": 0.33, "isotope": "101Ru", "quadrupole_coupling_size_MHz": 172, "highest_NQR_line_MHz": 50.7}, "C1": {"Vzz_1e21_V_per_m2": 2.84, "asymmetry": 0.44}, "C2": {"Vzz_1e21_V_per_m2": -3.58, "asymmetry": 0.08}, "C3": {"Vzz_1e21_V_per_m2": 2.81, "asymmetry": 0.64}, "C4": {"Vzz_1e21_V_per_m2": -3.33, "asymmetry": 0.08}, "O1": {"Vzz_1e21_V_per_m2": -9.97, "asymmetry": 0.85, "Vzz_axis": "at 77° to its shortest bond (to C)", "isotope": "17O", "quadrupole_coupling_size_MHz": 6.17, "highest_NQR_line_MHz": 1.67}, "O2": {"Vzz_1e21_V_per_m2": 9.68, "asymmetry": 0.82, "Vzz_axis": "at 13° to its shortest bond (to C)", "isotope": "17O", "quadrupole_coupling_size_MHz": 5.99, "highest_NQR_line_MHz": 1.63}, "O3": {"Vzz_1e21_V_per_m2": 9.69, "asymmetry": 0.89, "Vzz_axis": "at 13° to its shortest bond (to C)", "isotope": "17O", "quadrupole_coupling_size_MHz": 6.0, "highest_NQR_line_MHz": 1.62}, "O4": {"Vzz_1e21_V_per_m2": 10.2, "asymmetry": 0.37, "Vzz_axis": "towards a neighbouring C", "isotope": "17O", "quadrupole_coupling_size_MHz": 6.34, "highest_NQR_line_MHz": 1.86}, "F1": {"Vzz_1e21_V_per_m2": 27.9, "asymmetry": 0.03}, "F2": {"Vzz_1e21_V_per_m2": 27.4, "asymmetry": 0.0}, "F3": {"Vzz_1e21_V_per_m2": 27.4, "asymmetry": 0.02}, "F4": {"Vzz_1e21_V_per_m2": 27.8, "asymmetry": 0.04}, "F5": {"Vzz_1e21_V_per_m2": 27.6, "asymmetry": 0.02}, "F6": {"Vzz_1e21_V_per_m2": 27.7, "asymmetry": 0.03}}}, "structure": {"cell": {"a": 5.248, "b": 8.659, "c": 8.179, "alpha": 86.96, "beta": 80.61, "gamma": 85.16}, "sites": [["Ru", "2i", 0.1741, 0.4637, 0.0618], ["C", "2i", 0.0431, 0.2309, 0.8628], ["C", "2i", 0.0551, 0.0721, 0.7843], ["C", "2i", 0.299, 0.6242, 0.7425], ["C", "2i", 0.4776, 0.7018, 0.599], ["O", "2i", 0.0624, 0.6303, 0.7385], ["O", "2i", 0.1377, 0.674, 0.1704], ["O", "2i", 0.2119, 0.2527, 0.9498], ["O", "2i", 0.4101, 0.562, 0.8593], ["F", "2i", 0.1813, 0.9731, 0.2125], ["F", "2i", 0.1711, 0.0815, 0.626], ["F", "2i", 0.1913, 0.9631, 0.864], ["F", "2i", 0.348, 0.7602, 0.4811], ["F", "2i", 0.3319, 0.4007, 0.4682], ["F", "2i", 0.4118, 0.1855, 0.3403]], "relaxed_in": "r²SCAN+rVV10", "starting_structure": "a measured one from the Crystallography Open Database"}, "ground_state": {"method": "r²SCAN+rVV10", "program": "dft", "energy_above_hull_meV_per_atom": 134, "magnetic_order": "ferromagnetic", "kind_of_order_is_decided_in_this_method": false}, "notes_on_the_results": {"notes": ["By Löwdin's projections, O1's p orbital along the axis of Vzz holds 1.74 electrons, and the two across it 1.50 each on average; O3's p orbital along the axis of Vzz holds 1.44 electrons, and the two across it 1.66 each on average; O4's p orbital along the axis of Vzz holds 1.44 electrons, and the two across it 1.69 each on average. These counts move charge from anions to cations, so they compare only between sites with like neighbours, and to about 0.03 electron. In our tests such counts followed large changes of a gradient, but not always those of about 10%.", "Where the asymmetry is near 1, Vzz's sign and axis say little.", "The remaining notes are on the crystal's structure and ground state.", "The crystal's relaxation moved far from the starting structure.", "Its volume ends 9% smaller and its cell's c ends 10% shorter than in the measured structure from which it began. The calculation leaves out thermal and zero-point expansion.", "The magnetic order is undecided, since the lowest states are too close to rank with confidence.", "The ground state leaves out spin–orbit coupling, which is strong on Ru, and can change or remove the moments, and with them the order and any gap."]}, "run_times": {"this_property": ["r²SCAN+rVV10 single point with electric field gradients (30 atoms, 112 k-points, spin-polarised): 34 s on 16 vCPUs (AMD EPYC).", "r²SCAN+rVV10 single point (30 atoms, 112 k-points, spin-polarised): 62 s on 16 vCPUs (AMD EPYC).", "Together these used 26 vCPU-minutes."]}}